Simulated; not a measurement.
{"formula": "C8H18Cl6N10P6", "space_group": "P-1", "property": "Bader charges", "method": {"name": "r²SCAN+rVV10, with Bader's analysis of the density", "program": "our DFT code", "known_error": "In our tests on over 100 crystals, our DFT code's and VASP's mean charges of an element differed by 0.01 e in the median, and by about 0.3 e at most, in perchlorates, where our DFT code's match a calculation with all the electrons."}, "notes": ["Sites are numbered by element in the order of the structure's list, and are given only where an element's atoms differ by 0.05 e or more.", "A Bader charge is not an oxidation state: in a salt it's usually smaller, and in an alloy it also counts how the atoms share the space.", "Our own script averages the atoms' charges, and gives any maximum of the density on a bond between two like atoms of a non-metal or metalloid to those atoms.", "The remaining notes are on the crystal's structure and ground state.", "In a crystal of molecules, the gap in r²SCAN+rVV10 was typically 35 to 45% narrower than by G₀W₀ in our tests."], "structure": {"cell": {"a": 8.517, "b": 8.727, "c": 9.393, "alpha": 114.57, "beta": 94.56, "gamma": 114.29}, "sites": [["C", "2i", 0.0864, 0.0405, 0.3396], ["C", "2i", 0.1532, 0.0666, 0.1996], ["C", "2i", 0.2107, 0.3805, 0.5606], ["C", "2i", 0.3592, 0.1804, 0.254], ["H", "2i", 0.045, 0.967, 0.6636], ["H", "2i", 0.0712, 0.9055, 0.3296], ["H", "2i", 0.0713, 0.3484, 0.5538], ["H", "2i", 0.1018, 0.1456, 0.1639], ["H", "2i", 0.1029, 0.9247, 0.0919], ["H", "2i", 0.2569, 0.4508, 0.4871], ["H", "2i", 0.2944, 0.4796, 0.688], ["H", "2i", 0.4111, 0.1573, 0.149], ["H", "2i", 0.4068, 0.3349, 0.3237], ["P", "2i", 0.3218, 0.5972, 0.1694], ["P", "2i", 0.3959, 0.183, 0.5415], ["P", "2i", 0.4697, 0.0142, 0.7134], ["N", "2i", 0.214, 0.1988, 0.5019], ["N", "2i", 0.3504, 0.0011, 0.5674], ["N", "2i", 0.3802, 0.7761, 0.1407], ["N", "2i", 0.442, 0.1287, 0.36], ["N", "2i", 0.4477, 0.6122, 0.3123], ["Cl", "2i", 0.0688, 0.5087, 0.1934], ["Cl", "2i", 0.2713, 0.3635, 0.9576], ["Cl", "2i", 0.3, 0.8877, 0.82]], "relaxed_in": "r²SCAN+rVV10", "starting_structure": "a measured one from the Crystallography Open Database"}, "values": {"mean_charges_e": {"C": 0.24, "H": 0.05, "P": 3.49, "N": -1.99, "Cl": -0.63}, "charges_of_unlike_sites_e": {"C1": 0.33, "C2": 0.01, "C3": 0.33, "C4": 0.3, "P1": 3.32, "P2": 3.64, "P3": 3.49, "N1": -1.58, "N2": -2.17, "N3": -2.13, "N4": -1.91, "N5": -2.15}, "mean_basin_volumes_Å3": {"C": 8.2, "H": 6.3, "P": 4.0, "N": 15.9, "Cl": 30.7}}, "ground_state": {"method": "r²SCAN+rVV10", "program": "our DFT code", "energy_above_hull_meV_per_atom": 158, "magnetic_order": "none"}, "run_times": {"this_property": ["Our DFT code, r²SCAN+rVV10 single point with Bader charges (48 atoms, 80 k-points): 33 s on 16 vCPUs (AMD EPYC)."]}}